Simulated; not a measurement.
{"formula": "Ba3Ho2P4S16", "space_group": "Pbcn", "property": "relaxed structure and ground state", "method": {"name": "rVV10", "program": "VASP 6.6.1", "in_general": "The crystal is relaxed with density functional theory in VASP, a plane-wave PAW code, using rVV10, a nonlocal van der Waals functional, with spin. DFT starts from a learned potential's guess (PET-MAD or PET-OMat) where that lies near the starting structure, and from the starting structure too where the guess goes far. A few collinear magnetic orders are tried wherever a moment survives, and the relaxation keeps the starting symmetry unless such an order lowers it. All this is at 0 K, for perfectly ordered crystals, without zero-point energy, spin–orbit coupling or a Hubbard U. VASP gives the energies, forces and stresses, and our own optimiser moves the atoms and the cell, with the stress corrected for the finite cutoff.", "caveats": ["Holding 4f in the core can leave false steps in formation energy against La and Lu, which keep it in the valence. We haven't measured them in rVV10. A frozen 4f shell overstates the lanthanides' contraction. In our r²SCAN tests against measured cells, insulators' volumes were typically 2% too large with Pr or Nd and 1 to 2% too small with Dy to Tm, against 0.5% too large with Y, La or Lu.", "Our PAW files hold the 4f electrons of Ho in the core, as those of a trivalent ion, so its 4f moments and levels are left out unless a method treats that shell by name."]}, "notes": ["Ho is calculated as trivalent, with its 4f electrons held in the core, so their moment and levels are left out.", "Holding 4f in the core can leave false steps in formation energy against La and Lu, which keep it in the valence. We haven't measured them in rVV10. A frozen 4f shell overstates the lanthanides' contraction. In our r²SCAN tests against measured cells, insulators' volumes were typically 2% too large with Pr or Nd and 1 to 2% too small with Dy to Tm, against 0.5% too large with Y, La or Lu."], "structure": {"cell": {"a": 19.207, "b": 10.295, "c": 12.678}, "sites": [["Ba", "4c", 0, 0.12, 0.25], ["Ba", "8d", 0.2277, 0.2148, 0.6143], ["Ho", "8d", 0.0742, 0.3701, 0.888], ["P", "8d", 0.1033, 0.4939, 0.1406], ["P", "8d", 0.1309, 0.0573, 0.9529], ["S", "8d", 0.0154, 0.386, 0.0991], ["S", "8d", 0.0309, 0.1172, 0.9152], ["S", "8d", 0.0692, 0.3183, 0.6699], ["S", "8d", 0.1464, 0.0655, 0.1164], ["S", "8d", 0.1499, 0.1239, 0.3949], ["S", "8d", 0.1529, 0.4317, 0.2722], ["S", "8d", 0.1697, 0.4967, 0.5143], ["S", "8d", 0.1932, 0.2051, 0.8874]], "relaxed_in": "rVV10", "starting_structure": "a measured one from the Crystallography Open Database", "before_relaxation": {"space_group": "Pbcn", "cell": {"a": 19.088, "b": 10.248, "c": 12.565}, "sites": [["Ba", "4c", 0, 0.1194, 0.25], ["Ba", "8d", 0.2275, 0.2105, 0.6114], ["Ho", "8d", 0.0733, 0.372, 0.8869], ["P", "8d", 0.1023, 0.4949, 0.1396], ["P", "8d", 0.131, 0.0621, 0.9515], ["S", "8d", 0.0157, 0.3869, 0.0988], ["S", "8d", 0.0315, 0.1194, 0.9145], ["S", "8d", 0.0691, 0.3194, 0.6691], ["S", "8d", 0.1469, 0.0697, 0.113], ["S", "8d", 0.1502, 0.1173, 0.3942], ["S", "8d", 0.1522, 0.4328, 0.2698], ["S", "8d", 0.1677, 0.494, 0.5137], ["S", "8d", 0.1921, 0.2078, 0.8853]]}}, "values": {"volume_Å3_per_atom": 25.07, "density_g_per_cm3": 3.65, "formation_energy_eV_per_atom": -1.233, "band_gap_eV": 2.18, "least_direct_gap_eV": 2.2, "magnetic_order_without_4f_moments": "none"}, "measured": ["The calculation began from the structure of COD 4000673 (Klawitter et al., Chemistry of Materials, 2005, doi:10.1021/cm051860n)."], "notes_on_the_results": {"notes": ["Relaxed Ba₃Ho₂P₄S₁₆: space group Pbcn, 100 atoms in the primitive cell, 25.07 Å³ per atom, 3.65 g/cm³", "Neighbours: Ba1 has 8 S at 3.27 to 3.42 Å. Ba2 has 9 S at 3.25 to 3.53 Å. Ho has 8 S at 2.75 to 3.05 Å. P1 and P2 have 4 S at 2.03 to 2.11 Å. S1 and S3 have 1 P at 2.08 to 2.09 Å, 2 Ho at 2.82 to 3.05 Å and 1 Ba at 3.30 to 3.35 Å. S2 and S6 have 1 P at 2.03 to 2.07 Å, 1 Ho at 2.75 to 2.93 Å and 1 Ba at 3.27 to 3.40 Å. S4 has 1 P at 2.10 Å and 3 Ba (1 at 3.28, 1 at 3.31 and 1 at 3.33 Å). S5 has 1 P at 2.04 Å and 2 Ba at 3.29 and 3.42 Å. S7 and S8 have 1 P at 2.05 to 2.11 Å, 1 Ho at 2.79 to 2.85 Å and 2 Ba at 3.25 to 3.53 Å. The shortest Ba–P distance is 3.85 Å.", "Formation energy: −1.233 eV per atom, from bcc Ba (space group Im-3m), hcp Ho (space group P6_3/mmc), black P (space group Cmce; measured enthalpies usually start from red P or else from white P, which lies higher) and orthorhombic S₈ (space group Fddd).", "Magnetism: no moments survive from a start with parallel spins. Ho's 4f moment is left out, since its 4f electrons are held in the core.", "Band gap (rVV10): 2.18 eV, indirect, from Γ to a point near k = (0.07, 0.32, 0.21). At their nearest, the two edges' k-points lie 0.22 Å⁻¹ apart. The least direct gap is 2.20 eV, at a point near k = (0, 0, 0.17). Here k is in the reciprocal axes of the conventional cell."]}, "run_times": {"this_calculation": ["The learned potential PET-OMat, first guess at the structure, which DFT may not use (100 atoms): 23 s on 4 vCPUs (AMD EPYC).", "VASP, rVV10 single point, 2 runs (100 atoms): 30 min (4 k-points, spin-polarised, light settings) and 33 min (12 k-points) on 32 vCPUs (AMD EPYC).", "The learned potential PET-OMat, finite-difference Hessian to precondition DFT's relaxation (100 atoms): 26 s on 4 vCPUs (AMD EPYC).", "VASP, rVV10 relaxation (100 atoms, 4 k-points, 5 steps): 76 min on 32 vCPUs (AMD EPYC).", "VASP, rVV10 single point with band energies (100 atoms, 4 k-points, bands at 65 k-points): 2.9 h on 32 vCPUs (AMD EPYC).", "Together these used 168 vCPU-hours."]}}